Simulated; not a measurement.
{"material": "amorphous SiO₂/largely crystalline HfO₂ with an oxide layer of 75% Y and 25% P", "family": "dipole layers between amorphous silica and largely crystalline hafnia", "design": {"dopant": "P", "codopant": "Y", "share": 75}, "added_cations_1e14_per_cm2": {"P": 1.81, "Y": 5.44}, "method": "Learned potentials made this structure. NEP89 quenched the two films, and PET-MAD relaxed them, and then, with every mass set to 25 u, melted the middle of the stack at 5000 K, held it at 3200 K for 4.5 ps, cooled it to 1400 K in 9 ps and then to 100 K, and relaxed it. r²SCAN at 500 eV (PAW, Γ point, dipole correction) then relaxed it for up to 12 steps, towards 0.12 eV/Å. Atoms tagged 0 stayed where the potentials put them, and those tagged 2 moved as one body. The undoped stacks' and crystalline oxides' values were calculated beforehand in the DFT code, with the same PAW files. A threshold shift is the vacuum step of a blank, which is the same stack with a layer of HfO₂, less this stack's. In trials with P alone, no chain of bonds joined the silica to the hafnia in 3 of 16 cells. The shift of such a cell is that of two separate faces with the oxide between them, and not of a bonded gate stack.", "check_against_measurements": "This method missed its check: for six elements, differences between mean shifts were 0.32 V off, where 0.25 was allowed and predicting no change gives 0.44. That supports a large change's direction, and not its size. The other quantities are unchecked. No measured shift was compared for P. Measured with Y alone, in other stacks: −0.14 V for 0.1 nm of its oxide, and −0.22 V for 0.7 nm (Zheng et al., IEEE Transactions on Electron Devices, 2022).", "limits": "There is no silicon channel, gate metal or fixed charge, and the layer was put at the interface by hand. The potentials have no explicit long-range electrostatics. PET-MAD's energies favour large dipoles more than r²SCAN's do, so it probably exaggerates differences between layers. The slab's free faces can set its gap. The melt's height is fixed by an assumed volume for each oxide, which the added thickness mostly repeats.", "note": "This is one small glass. Its step scatters from glass to glass by 0.6 to 1.2 V, depending on the layer, so only the mean of many is a prediction. A state's shares are as the DFT code divides it among the atoms, and another division would give other shares.", "zero_of_the_shifts": "The blank only adds HfO₂ to HfO₂, which should shift nothing, yet its vacuum step lies 0.26 ± 0.05 V from that of the stack with no layer, for an unknown cause. So the zero of these shifts is unsure by about that much, and those from the blank were mostly more negative than the measured ones.", "threshold_shift_of_all_cells_V": {"mean": -0.339, "standard_error": 0.076, "cells": 128, "mean_from_the_stack_with_no_layer": -0.074}, "r2SCAN": {"vacuum_step_hafnia_less_silica_eV": -1.211, "slab_gap_eV": 3.869, "highest_filled_state_shares": {"O": 0.95, "Si": 0.0, "Hf": 0.04, "P": 0.0, "Y": 0.01}, "lowest_empty_state_shares": {"O": 0.46, "Si": 0.0, "Hf": 0.54, "P": 0.0, "Y": 0.0}, "threshold_shift_V": -0.58, "largest_force_left_eV_per_angstrom": 0.107, "dopants": {"P": {"effective_coordination_number": 3.98, "oxygen_bond_angstrom": 1.536, "share_of_its_oxygens_on_Si": 0.12, "share_of_its_oxygens_on_Hf": 0.38}, "Y": {"effective_coordination_number": 4.94, "oxygen_bond_angstrom": 2.251, "share_of_its_oxygens_on_Si": 0.36, "share_of_its_oxygens_on_Hf": 0.48}}, "Si_O_Si_bridges": 41, "oxygens_on_one_Si": 14, "O_O_bonds": 0}, "structure_from_the_learned_potentials": {"cell_angstrom": [10.5, 10.5, 30.0], "elements": "O O Si O Si O Si O O O O Si O Si O O Si O O O O O O Si O O O O Si O O O Si Si Si O O Si O O Si O Si O O Si Si O O Si O Si Si O Si Si O O O O O O O O O O O Si O O Si Si Hf O O Hf O Hf Hf O O O O O O Hf O Hf O O O O O Hf Hf O Hf Hf O O Hf Hf O O Hf Hf Hf O O Hf O Hf O O O O O O Hf Hf O O O Hf O Hf O O O O O O O O O O O O Hf O O O Hf Hf O P O O O O O Y O O O Y Y Y O Y P O O O O Y", "tags": "1110001100010010101011111100111101111010010011000101000010111001101101012222221122122222112122221221112112112121112222121212112111211111211211211111111111111111111111", "positions_angstrom": [[6.908, 2.854, 10.63], [2.995, 5.423, 10.219], [1.569, 5.73, 10.879], [10.055, 2.446, 9.227], [4.059, 4.326, 6.277], [10.076, 6.903, 8.069], [4.682, 6.667, 15.426], [7.946, 1.403, 12.637], [9.13, 8.247, 6.19], [6.52, 6.773, 8.032], [8.006, 0.011, 6.122], [4.48, 9.317, 10.909], [5.602, 4.932, 6.211], [1.937, 6.441, 5.969], [1.114, 7.151, 10.027], [5.473, 0.71, 6.859], [6.634, 5.281, 13.768], [7.048, 4.171, 8.264], [7.054, 6.532, 12.728], [9.766, 10.467, 7.975], [9.012, 0.404, 10.444], [5.407, 8.327, 9.988], [3.023, 8.76, 11.231], [3.329, 1.539, 9.722], [5.421, 5.045, 9.898], [9.51, 7.002, 12.131], [3.003, 5.303, 5.431], [2.064, 6.485, 7.594], [2.375, 5.609, 20.028], [7.561, 9.484, 16.552], [4.05, 2.97, 9.874], [5.126, 5.475, 14.368], [3.913, 1.186, 6.703], [8.136, 6.608, 11.429], [6.863, 4.288, 9.876], [5.341, 1.787, 12.536], [1.46, 6.248, 12.379], [9.46, 9.825, 6.485], [7.982, 5.203, 10.623], [7.665, 1.368, 8.317], [1.809, 9.397, 6.226], [7.881, 7.728, 10.252], [6.841, 5.403, 7.208], [6.835, 9.361, 8.235], [0.783, 5.189, 15.648], [0.533, 2.76, 10.496], [6.793, 7.977, 9.091], [0.389, 10.054, 5.701], [3.007, 0.001, 5.994], [4.788, 0.444, 13.289], [3.948, 2.685, 5.985], [3.981, 4.498, 9.364], [1.074, 7.456, 8.429], [0.328, 6.162, 5.664], [9.141, 1.09, 8.991], [9.542, 6.713, 6.542], [5.314, 9.645, 12.332], [3.537, 4.511, 7.758], [4.233, 0.331, 10.28], [7.698, 5.165, 15.003], [0.728, 4.366, 10.57], [3.166, 1.264, 8.149], [1.465, 8.93, 7.789], [10.276, 2.291, 11.856], [5.595, 7.887, 15.005], [2.218, 7.992, 5.464], [10.185, 10.244, 12.654], [6.751, 2.461, 12.208], [8.254, 5.712, 6.429], [1.849, 1.799, 10.37], [6.946, 0.243, 7.365], [9.372, 0.92, 11.958], [9.899, 8.81, 24.132], [2.895, 2.313, 22.563], [8.144, 4.717, 24.558], [8.148, 0.903, 23.043], [9.893, 2.315, 22.56], [4.646, 0.903, 23.046], [7.486, 3.963, 16.646], [3.071, 7.104, 15.293], [2.896, 7.561, 22.547], [1.147, 9.955, 24.564], [8.903, 7.651, 18.074], [8.15, 9.959, 24.564], [9.897, 5.034, 22.744], [6.398, 8.812, 24.136], [6.396, 10.288, 22.754], [1.149, 6.149, 23.026], [4.694, 0.979, 20.974], [5.747, 0.215, 14.602], [4.644, 9.959, 24.569], [2.254, 6.083, 18.482], [9.902, 7.561, 22.544], [2.898, 3.566, 24.145], [6.396, 3.57, 24.14], [8.145, 2.273, 24.516], [6.448, 1.776, 20.369], [9.895, 3.568, 24.142], [9.898, 10.288, 22.748], [9.422, 3.786, 17.14], [4.346, 7.348, 18.57], [9.616, 7.146, 19.9], [4.648, 2.271, 24.52], [7.811, 3.493, 20.375], [6.48, 5.143, 20.033], [1.147, 0.902, 23.042], [0.966, 4.446, 17.354], [1.324, 6.577, 20.911], [1.147, 7.513, 24.502], [9.782, 10.494, 20.191], [1.147, 4.711, 24.56], [9.706, 1.68, 17.239], [9.524, 10.358, 18.235], [1.842, 4.072, 20.277], [6.397, 5.035, 22.738], [8.15, 7.519, 24.498], [6.392, 2.314, 22.56], [2.899, 5.032, 22.746], [9.755, 3.698, 20.463], [8.148, 6.152, 23.024], [1.268, 0.402, 20.931], [4.648, 4.716, 24.56], [8.409, 8.867, 20.281], [2.897, 8.81, 24.134], [5.274, 8.967, 17.809], [9.578, 8.957, 16.544], [1.143, 2.268, 24.517], [3.985, 5.97, 20.381], [1.02, 2.429, 16.749], [8.216, 0.964, 21.024], [6.399, 7.564, 22.546], [7.764, 1.927, 16.619], [0.402, 8.727, 19.958], [10.119, 2.108, 19.366], [4.784, 6.246, 16.958], [8.227, 6.008, 20.906], [4.651, 7.518, 24.498], [6.735, 0.405, 18.91], [7.165, 8.867, 18.614], [2.897, 10.286, 22.751], [3.623, 2.006, 15.781], [6.159, 7.18, 19.44], [4.648, 6.15, 23.025], [2.084, 8.884, 20.964], [10.169, 5.176, 19.211], [4.031, 2.779, 17.035], [5.25, 3.471, 20.093], [7.064, 4.965, 18.241], [3.076, 3.842, 17.537], [3.205, 0.516, 13.45], [9.044, 8.011, 14.871], [1.056, 8.587, 11.941], [4.176, 1.688, 18.158], [3.261, 8.766, 19.562], [2.716, 9.571, 15.872], [1.841, 0.958, 15.09], [5.849, 0.539, 16.797], [3.26, 2.382, 20.144], [1.322, 8.34, 14.106], [7.106, 8.947, 14.228], [2.062, 8.271, 15.467], [5.474, 3.236, 16.732], [10.29, 0.248, 15.825], [6.796, 3.877, 12.991], [0.938, 7.907, 16.459], [10.395, 6.43, 14.166]]}, "structure_after_r2SCAN": {"cell_angstrom": [10.5, 10.5, 30.0], "elements": "O O Si O Si O Si O O O O Si O Si O O Si O O O O O O Si O O O O Si O O O Si Si Si O O Si O O Si O Si O O Si Si O O Si O Si Si O Si Si O O O O O O O O O O O Si O O Si Si Hf O O Hf O Hf Hf O O O O O O Hf O Hf O O O O O Hf Hf O Hf Hf O O Hf Hf O O Hf Hf Hf O O Hf O Hf O O O O O O Hf Hf O O O Hf O Hf O O O O O O O O O O O O Hf O O O Hf Hf O P O O O O O Y O O O Y Y Y O Y P O O O O Y", "tags": "1110001100010010101011111100111101111010010011000101000010111001101101012222221122122222112122221221112112112121112222121212112111211111211211211111111111111111111111", "positions_angstrom": [[6.98, 2.82, 10.59], [3.031, 5.433, 10.194], [1.604, 5.712, 10.85], [10.055, 2.446, 9.227], [4.059, 4.326, 6.277], [10.076, 6.903, 8.069], [4.797, 6.604, 15.315], [8.001, 1.377, 12.628], [9.13, 8.247, 6.19], [6.52, 6.773, 8.032], [8.006, 0.011, 6.122], [4.488, 9.282, 10.872], [5.602, 4.932, 6.211], [1.937, 6.441, 5.969], [1.124, 7.13, 10.018], [5.473, 0.71, 6.859], [6.74, 5.24, 13.694], [7.048, 4.171, 8.264], [7.126, 6.498, 12.663], [9.766, 10.467, 7.975], [9.036, 0.396, 10.439], [5.395, 8.288, 9.948], [3.035, 8.72, 11.188], [3.342, 1.523, 9.72], [5.45, 5.013, 9.932], [9.581, 6.981, 12.054], [3.003, 5.303, 5.431], [2.064, 6.485, 7.594], [2.595, 5.518, 19.899], [7.73, 9.406, 16.445], [4.06, 2.955, 9.875], [5.229, 5.396, 14.281], [3.913, 1.186, 6.703], [8.201, 6.592, 11.371], [6.896, 4.269, 9.87], [5.406, 1.744, 12.479], [1.513, 6.196, 12.358], [9.46, 9.825, 6.485], [8.042, 5.188, 10.567], [7.665, 1.368, 8.317], [1.809, 9.397, 6.226], [7.896, 7.733, 10.234], [6.841, 5.403, 7.208], [6.835, 9.361, 8.235], [0.949, 5.144, 15.565], [0.555, 2.746, 10.478], [6.793, 7.977, 9.091], [0.389, 10.054, 5.701], [3.007, 0.001, 5.994], [4.893, 0.38, 13.225], [3.948, 2.685, 5.985], [4.012, 4.484, 9.364], [1.074, 7.456, 8.429], [0.328, 6.162, 5.664], [9.141, 1.09, 8.991], [9.542, 6.713, 6.542], [5.376, 9.596, 12.25], [3.537, 4.511, 7.758], [4.235, 0.301, 10.254], [7.849, 5.126, 14.889], [0.773, 4.345, 10.531], [3.166, 1.264, 8.149], [1.465, 8.93, 7.789], [10.31, 2.282, 11.847], [5.71, 7.819, 14.886], [2.218, 7.992, 5.464], [10.219, 10.216, 12.632], [6.814, 2.418, 12.162], [8.254, 5.712, 6.429], [1.858, 1.768, 10.363], [6.946, 0.243, 7.365], [9.419, 0.902, 11.948], [10.156, 8.723, 23.996], [3.152, 2.225, 22.427], [8.401, 4.629, 24.422], [8.404, 0.815, 22.907], [10.15, 2.228, 22.424], [4.903, 0.815, 22.91], [7.656, 3.874, 16.518], [3.192, 7.033, 15.177], [3.152, 7.473, 22.41], [1.404, 9.867, 24.428], [9.107, 7.58, 17.962], [8.407, 9.872, 24.428], [10.154, 4.946, 22.608], [6.654, 8.724, 24.0], [6.652, 10.2, 22.618], [1.405, 6.061, 22.89], [4.939, 0.899, 20.847], [5.874, 0.138, 14.511], [4.9, 9.871, 24.433], [2.443, 5.983, 18.359], [10.159, 7.474, 22.408], [3.154, 3.479, 24.008], [6.653, 3.482, 24.004], [8.401, 2.186, 24.379], [6.695, 1.708, 20.25], [10.152, 3.48, 24.006], [10.155, 10.2, 22.612], [9.582, 3.714, 17.003], [4.583, 7.268, 18.465], [9.856, 7.084, 19.772], [4.905, 2.184, 24.384], [8.06, 3.418, 20.27], [6.723, 5.055, 19.92], [1.404, 0.814, 22.906], [1.136, 4.372, 17.255], [1.561, 6.504, 20.782], [1.404, 7.425, 24.366], [10.03, 10.426, 20.054], [1.404, 4.623, 24.424], [9.869, 1.613, 17.12], [9.692, 10.28, 18.115], [2.047, 3.993, 20.199], [6.654, 4.947, 22.602], [8.406, 7.431, 24.361], [6.649, 2.226, 22.423], [3.155, 4.944, 22.61], [10.006, 3.626, 20.352], [8.404, 6.064, 22.888], [1.526, 0.34, 20.793], [4.905, 4.628, 24.424], [8.653, 8.785, 20.172], [3.153, 8.722, 23.998], [5.486, 8.881, 17.718], [9.744, 8.89, 16.429], [1.399, 2.18, 24.381], [4.207, 5.866, 20.245], [1.172, 2.367, 16.6], [8.466, 0.882, 20.892], [6.656, 7.477, 22.409], [7.927, 1.847, 16.5], [0.642, 8.662, 19.822], [10.346, 2.044, 19.232], [4.932, 6.172, 16.842], [8.485, 5.926, 20.774], [4.907, 7.43, 24.361], [6.951, 0.339, 18.796], [7.386, 8.797, 18.522], [3.154, 10.198, 22.614], [3.779, 1.955, 15.667], [6.391, 7.084, 19.325], [4.904, 6.063, 22.889], [2.314, 8.801, 20.848], [10.396, 5.081, 19.068], [4.199, 2.676, 16.941], [5.484, 3.376, 19.952], [7.267, 4.861, 18.121], [3.23, 3.702, 17.502], [3.309, 0.442, 13.374], [9.178, 7.936, 14.774], [1.081, 8.563, 11.93], [4.342, 1.554, 18.031], [3.5, 8.675, 19.475], [2.86, 9.486, 15.796], [1.987, 0.888, 15.018], [6.028, 0.447, 16.71], [3.483, 2.291, 20.02], [1.416, 8.291, 14.059], [7.249, 8.873, 14.15], [2.19, 8.196, 15.394], [5.635, 3.156, 16.658], [10.443, 0.179, 15.716], [6.882, 3.835, 12.927], [1.09, 7.833, 16.408], [10.468, 6.31, 14.092]]}, "run_times": ["melt and quench of 2 cells with the learned potential PET-MAD, 64 runs (166 atoms): 2,109 to 5,119 s each on 4 vCPUs (AMD EPYC, Intel Xeon).", "r²SCAN relaxation, 128 runs (166 atoms): 110 to 1,414 s each on 16 vCPUs (AMD EPYC, Intel Xeon).", "HSE06 single point, 4 runs (166 atoms): 738 to 1,141 s each on 16 vCPUs (Intel Xeon)."]}